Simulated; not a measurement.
{"film": "amorphous In–Ga–Zn oxide (In:Ga:Zn = 3:2:1)", "defect": "two H in an oxygen vacancy", "method": "Plane-wave PAW DFT in VASP 6.6.1, with the potentials In_d, Ga_d_GW, Zn, O and H, at 450 eV, in a periodic amorphous cell of about 72 metal atoms, made self-consistent at the one k-point (¼, ¼, ¼). Each run begins with a rough one in PBEsol, which in a charged cell gives a BRMIX warning, as it starts from neutral atoms. Every run is a single point at a structure that r²SCAN relaxed in our DFT code, in a cell that a learned potential had quenched. A defect's structure is a minimum from a search about one site. It needn't be the lowest there, nor its charge the stable one. The cell has one defect for about 100 O, and a uniform background cancels any charge. Its O are matched to the perfect film's by the least movement, which also names any vacant site, and a distance from the defect is from the nearest of that site and its H. r²SCAN and LAK are meta-GGAs, and HSE06 is a screened hybrid. A quadrupole coupling, as NMR sees it, is C_Q = eQV_zz/h, where V_zz is the largest principal value in size of the electric field gradient at the nucleus, with the atoms at rest and no spin. η is that tensor's asymmetry, from 0 to 1, and near 1 the sign of C_Q means little. Q is 2.85783 for ²H, −25.58 for ¹⁷O, 772 for ¹¹⁵In, 107 for ⁷¹Ga and 122 for ⁶⁷Zn, in mb (Pyykkö, Mol. Phys. 116, 1328, 2018), the last good to 8%. The cores are frozen, so their polarisation is left out. The atoms described are any H, any hydroxyl's O, the nearest metal to any H on metal and, where electrons are trapped, the nearby metal or pair of metals whose spheres gain most s electrons in r²SCAN. Beside an H, those must also match the metals that hold the electrons in our DFT code. If that leaves no O or no metal, the most changed one is added, which is that within 4 Å whose 1s level the defect moves most, up or down. In, Ga and Zn count as bonded to O within 2.65, 2.35 and 2.5 Å, and to H within 2.45, 2.2 and 2.25, and H to O within 1.3.", "film's_making": "The film is modelled by 8 cubic, periodic and stoichiometric cells of 174 atoms, with no surface and no hydrogen of their own. A learned potential cooled each from a melt, at 10 K/ps from 1,900 to 700 K, at no pressure. r²SCAN relaxed the cells to zero pressure, though a cube keeps a shear stress of about 1 GPa, and aged them: it put a vacancy (neutral, and +2) or a proton at each O, or a hydride beside each metal atom, relaxed, undid that and relaxed again, and kept any form that was over 0.04 eV lower with no O–O or metal–metal bond. A wider search can still find lower ones. A sputtered or ALD film isn't made so, and its structure may differ.", "known_errors": "Against PySCF's r²SCAN with all electrons in 11 small molecules, the gradients at In, Ga and Zn were on average 10 to 12% too small with the usual potentials, and 2 to 4% with semicore ones, which free the next s and p shells. With either they were about 4% too small at O, and 3% too large at H. In four cells of amorphous InGaZnO₄, semicore potentials raised In's by 10%, Ga's by 9% and Zn's by 4%. No value here is corrected for that. In five defects' cells with the usual potentials, a cutoff of 600 eV or four k-points moved an element's in r²SCAN by under 1% on average. No larger cell was tried, and no second code has repeated a film.", "lab_check": "Against seven measured couplings of Zn, Ga and O in crystalline oxides and hydroxides, r²SCAN's median miss was 20%, which misses our bar of 15%, LAK's 20% and HSE06's 18%. r²SCAN's were 20 to 26% too small at three Ga, 43% at the one Zn, and up to 17% too large at three O. With semicore potentials, which we tried afterwards, its median miss was 18%. We found none at In or H, or in a film.", "series": "Quadrupole couplings: pairs of H in oxygen vacancies in amorphous In–Ga–Zn oxide (In:Ga:Zn = 3:2:1)", "cell": {"name": "cell 4, site 122", "atoms_with_no_defect": "In36 Ga24 Zn12 O102", "side_Å": 13.03, "film's_density_g/cm³": 6.15}, "charge": "+2", "hydrogen_is": "one H on metal and a hydroxyl", "metals_about_the_vacant_site_in_the_perfect_film": "In3Ga", "atoms_within_4_Å_of_the_defect_or_described_below,_by_their_numbers_in_this_cell,_xyz_in_Å": "the vacant site: 0.18 -0.16 0.06; H 173: 0.00 0.00 0.00; H 174: 0.20 -0.84 2.39; O 80: -0.50 -0.34 2.90; O 149: 1.55 -1.59 1.73; In 35: -0.08 0.99 -1.67; In 19: -1.36 1.00 1.46; In 12: -1.28 -1.78 -0.47; Ga 46: 2.16 -1.45 0.00; O 139: 0.92 -2.12 -1.22; Ga 59: -1.66 -1.47 3.94; O 88: -0.81 -2.93 1.15; Ga 47: 2.74 -0.96 3.08; O 171: -1.75 -0.26 -1.97; O 154: -0.31 -2.72 4.24; In 32: 0.90 -3.49 2.45; O 99: -1.77 2.08 -0.34; O 126: 2.44 0.82 2.55; O 145: -2.77 -0.44 0.41; In 26: 0.96 1.50 3.84; O 74: 1.88 -0.34 4.79; O 147: 1.31 2.48 -1.03; O 131: 3.15 0.04 -0.32; O 91: 0.06 2.26 2.11; O 85: 2.50 -2.80 3.95; Ga 58: -3.20 0.94 -0.87; O 135: 1.58 0.40 -3.17; O 90: -3.30 -1.72 3.17; In 28: 1.23 -2.28 5.63; O 121: -2.04 -0.39 5.36; In 14: 3.03 1.47 -1.76; In 1: 1.08 3.61 1.02; O 158: -3.04 1.33 2.67", "nuclei": [{"nucleus": "²H of atom 173", "is": "an H on metal", "neighbours_(and_how_many_O_each_metal_has)": "In at 1.94 Å (5 O), In at 2.23 Å (5 O), In at 2.24 Å (5 O); nearest O at 2.61 and 2.65 Å", "C_Q_MHz": {"r²SCAN": 0.02, "LAK": 0.021, "HSE06": 0.021}, "η": {"r²SCAN": 0.47, "LAK": 0.5, "HSE06": 0.47}}, {"nucleus": "²H of atom 174", "is": "a hydroxyl's H", "neighbours_(and_how_many_O_each_metal_has)": "nearest O at 0.996 and 1.68 Å; its O has Ga at 1.93 Å (4 O), In at 2.15 Å (5 O), In at 2.52 Å (6 O)", "C_Q_MHz": {"r²SCAN": 0.199, "LAK": 0.197, "HSE06": 0.2}, "η": {"r²SCAN": 0.05, "LAK": 0.05, "HSE06": 0.05}}, {"nucleus": "¹⁷O of atom 80", "is": "a hydroxyl's O", "neighbours_(and_how_many_O_each_metal_has)": "Ga at 1.93 Å (4 O), In at 2.15 Å (5 O), In at 2.52 Å (6 O); H at 0.996 Å", "from_the_defect_Å": 1.0, "in_the_perfect_film": "Ga at 1.82 Å (4 O), In at 2.09 Å (6 O), In at 2.14 Å (6 O)", "moved_from_there_Å": 0.36, "in_the_perfect_film_in_r²SCAN": {"C_Q_MHz": 5.32, "η": 0.53}, "C_Q_MHz": {"r²SCAN": -4.44, "LAK": -4.73, "HSE06": -4.44}, "η": {"r²SCAN": 0.44, "LAK": 0.36, "HSE06": 0.49}}, {"nucleus": "¹¹⁵In of atom 35", "is": "the nearest metal to an H on metal", "neighbours": "O at 2.08, 2.11, 2.13, 2.31 and 2.41 Å; H at 1.94 Å; nearest metal In at 3.12 Å", "from_the_defect_Å": 1.94, "in_the_perfect_film": "O at 2.09, 2.12, 2.13, 2.16, 2.32 and 2.36 Å; nearest metal In at 3.12 Å", "moved_from_there_Å": 0.03, "in_the_perfect_film_in_r²SCAN": {"C_Q_MHz": 318, "η": 0.48}, "C_Q_MHz": {"r²SCAN": 337, "LAK": 335, "HSE06": 353}, "η": {"r²SCAN": 0.34, "LAK": 0.34, "HSE06": 0.35}}], "other_atoms_within_4_Å": {"columns": "the atom (and its neighbours), its distance from the defect in Å, C_Q in MHz in the perfect film in r²SCAN, the same here in r²SCAN, LAK and HSE06, and η here in r²SCAN", "rows": ["O 149 (InGa2) 1.68 6.41 -3.65 -3.53 -3.74 0.86", "In 19 (5 O and 1 H, was 6 O) 2.23 106 194 193 204 0.84", "In 12 (5 O and 1 H, was 6 O) 2.24 234 282 279 297 0.86", "Ga 46 (4 O, was 5 O) 2.36 16.3 17.5 17.7 18.2 0.64", "O 139 (InGa2, was In2Ga2) 2.45 -3.24 -3.49 3.33 -3.60 0.98", "Ga 59 (4 O) 2.49 -10.8 20.8 21.1 21.8 0.49", "O 88 (In2Ga) 2.63 5.04 5.08 4.69 5.31 0.64", "Ga 47 (5 O, was 4 O) 2.63 12.7 9.5 9.7 9.9 0.93", "O 171 (In3Ga) 2.65 2.62 1.82 1.83 -1.86 0.93", "O 154 (In3Ga) 2.68 2.64 2.52 2.45 2.58 0.66", "In 32 (6 O) 2.74 -166 170 169 180 0.85", "O 99 (In3Ga) 2.75 -1.99 -1.51 -1.44 -1.61 0.30", "O 126 (InGa2) 2.80 3.63 4.07 3.76 4.29 0.79", "O 145 (In3Ga) 2.84 1.51 -1.56 -1.53 -1.55 0.54", "In 26 (6 O) 2.85 191 204 201 214 0.88", "O 74 (In3Ga) 2.96 2.06 -1.25 -1.21 -1.33 0.39", "O 147 (In4) 2.98 -1.68 -1.70 -1.57 -1.80 0.47", "O 131 (In2Ga) 3.00 5.21 5.12 4.74 5.41 0.54", "O 91 (In3) 3.09 4.44 5.33 4.91 5.60 0.29", "O 85 (In2GaZn, was In3Zn) 3.40 -2.60 1.79 1.74 1.75 0.54", "Ga 58 (5 O) 3.45 -25.8 -29.9 -30.1 -31.1 0.28", "O 135 (In3Ga) 3.56 4.57 4.70 4.53 4.82 0.45", "O 90 (InGaZn, was InGaZn2) 3.69 3.90 4.48 4.15 4.68 0.71", "In 28 (5 O) 3.69 239 314 311 332 0.36", "O 121 (GaZn2) 3.75 5.30 5.44 5.04 5.62 0.23", "In 14 (5 O) 3.75 209 231 230 241 0.76", "In 1 (5 O) 3.90 87 -85 -85 -89 0.75", "O 158 (In3Zn) 3.91 -2.60 2.72 2.48 2.94 0.71"]}, "run_times": ["r²SCAN ground state, with core levels and field gradients, in VASP, 2 runs (174 to 175 atoms): 548 to 718 s each on 16 vCPUs (AMD EPYC).", "LAK ground state, with core levels and field gradients, in VASP (175 atoms): 923 s on 16 vCPUs (AMD EPYC).", "HSE06 ground state, with core levels and field gradients, in VASP (175 atoms): 3,438 s on 16 vCPUs (AMD EPYC)."]}